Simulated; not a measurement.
{"series": "Selective deposition: each precursor, with no inhibitor, on two surfaces. The first is bare W(110), and the second is methylated amorphous SiO₂ (a model of SiOCH), with 2.8 Si–CH₃ and 1.4 OH per nm²", "what_changes": "the precursor", "about": "These values are gathered from the members' own records, and the series may have further members that aren't given here. A pair of members is compared in the methods that have both. The methods disagree on it if two put it in opposite orders, each by more than any stated margin, and it's otherwise too close to tell if one is within that margin. Signs are counted likewise. A percentage is null where the mean size is within the margin. Agreement between methods doesn't show that they're right.", "quantities": [{"quantity": "log₁₀ of the precursor's uptake on the first surface over that on the second, at 250 °C", "methods_and_checks": ["Plane-wave PAW DFT, on periodic slabs. Learned potentials quenched any glass and proposed the poses and paths, and r²SCAN+rVV10 refined the lowest, so it gives the structures, bond lengths and charges. The other functionals' energies are single points on those structures, with hybrids only where the slab has a gap. A lower pose or path may exist, and only a few sorts of first reaction were searched. Rates are by transition-state theory, with the precursor at 10 Pa, and some vibrations only estimated. They can't exceed the collisions, so methods that reach that limit agree whatever their barriers. The precursor's uptake is how often an empty site gains it for at least a second. Where the bound molecule stays that long, every collision is assumed to count, less any that a calculated saddle before that state turns back. Otherwise it's the collisions times the chance of its likeliest reaction that leaves its central atom there. It has a range where a product can fall back or carry that atom off, or where the whole molecule, if it ignored its neighbours, would fill most sites but leaves within a second, as the further step that uses that state up takes a second or no time. Where r²SCAN+rVV10 has a by-product leave within that second, its calculated exit is the further step, and gives no range. A method that gives a member such a range has no value for it, so the tallies leave it out, and can overstate the agreement. An H that splits off on a metal is assumed not to return. rev-vdW-DF2 and optB88-vdW are close kin, so their agreement shows little. A star marks what is bound to the surface, and ·H a molecule or ligand that has taken up a hydrogen. This method's transition states missed our check against measurements: r²SCAN+rVV10 put 18 of 19, mostly of small molecules on silicon and metals, lower against the gas than experiments do, and was off by 0.38 eV on average (76% of their mean size, or 3.7 decades in a rate at 250 °C), and rev-vdW-DF2 by 0.30 eV (59%). A second check judged r²SCAN+rVV10's mean errors by pass marks that we fixed beforehand. Its measurements are mostly of small molecules, and its desorptions mostly of weakly bound ones, near 200 K. The 55 free-energy barriers to desorption from metals were 22% off, mostly too high, which passes, but is no better than guessing one value for all (rev-vdW-DF2 was 30% off, mostly too low, and misses). Without Au and Ag r²SCAN+rVV10's error is 32%, which would miss. The 31 on bare oxides and graphite were 18% off, which passes (rev-vdW-DF2 was 29% off, and misses). The 20 prefactors of desorption were 1.5 decades off, mostly too high, which only just passes, but is no better than guessing one value for all. The 16 free-energy barriers to a first reaction on metals were 26% off, mostly too low, which misses (rev-vdW-DF2 was 26% off, mostly too low, and misses). The 14 free-energy barriers to a layer's decomposition on metals were 51% off, mostly too high, which misses, and is no better than guessing one value for all (rev-vdW-DF2 was 50% off, and misses). The worst was four times too high, in a perfect layer that left its fragments no free site, and 3 more layers gave no value. The 10 chances that a precursor reacts at a collision were 4.2 decades off, too high in 8, which misses, and is no better than guessing one value for all (rev-vdW-DF2 was 4.0 decades off, too high in 8, and misses). About half of those references are our estimates from the dose that saturates a face, whereas the calculation is for its best site. The 12 chances that H₂ or CH₄ reacts at a collision with a metal were 1.6 decades off, too high in 12, which passes (rev-vdW-DF2 was 1.0 decades off, too high in 10, and passes). The 43 full layers' densities were 27% off, which misses. On metals the outcome was right for 42 of 43 molecules that react on heating, and 18 of 27 that leave whole, which misses. Another 5 of its slowest cases hadn't ended. No rate was checked for a precursor of Mo, Ru or Hf, on a native oxide, or for any precursor on a layer. Such calculations failed our test of whether they predict a measured selectivity. A kinetic rule, which we fixed beforehand, turned their energies into a call of growth on one surface, on the other, or with no selectivity. It was right for 22 of 50 published cases (44%), where always saying “no selectivity” is right for 25. Of the 25 selective cases it got 6 and had 3 backwards, and it called 9 of the other 25 selective. Where all the functionals agreed it was right for 19 of 38. On 24 further cases it got 11, as does that same guess. This tests the slabs, the energies and that rule together, and says nothing of any one energy's accuracy. The simpler comparisons of rates that are given here weren't tested themselves, and neither they nor the methods' agreement should be read as a forecast of whether or where a film grows. Each surface is one small, ideal patch, which is taken to stay as it is. A rate is that of the most reactive site that was found, however scarce, so a face with few such sites can seem as reactive as one with many. Steps, grain boundaries, dirt, later reactions, the precursor's decomposition in the gas and the growth of nuclei are left out, so a ratio of first steps' rates isn't a film's selectivity."], "members": [{"member": "Hf(NMe₂)₄ [tetrakis(dimethylamido)hafnium]", "note": "By r²SCAN+rVV10, on W(110) the precursor binds by 4.0 eV and stays, and is assumed to be taken up at every collision, which is an upper limit, as any barrier on its way in is left out. On SiOCH the precursor is taken up by reacting (O–H* + Hf(NMe₂)₄ → O–Hf(NMe₂)₃* + HNMe₂), at about 10^4 s⁻¹. On SiOCH DFT didn't search for a barrier on the way to that path's start, so the rate may be too high. Its calculated uptake is within tenfold on the two by all 3 methods. It's over 1 s⁻¹ on both by all 3 methods.", "r²SCAN+rVV10": 0.0, "rev-vdW-DF2": 0.0, "optB88-vdW": 0.0}, {"member": "Ru(dmbd)(CO)₃ [tricarbonyl(2,3-dimethylbutadiene)ruthenium]", "note": "By r²SCAN+rVV10, on W(110) the precursor binds by 5.7 eV and stays, and is assumed to be taken up at every collision, which is an upper limit, as any barrier on its way in is left out. On SiOCH the precursor is taken up by reacting (O–H* + Ru(dmbd)(CO)₃ → O–Ru(CO)₃(dmbd·H)*), at about 10^-9 s⁻¹, or at about 10^-8 s⁻¹ if that product, which can fall back, is used up at once. On SiOCH that reaction may have an easier way than the one that is given, so the rate may be too low. Its calculated uptake is at least tenfold faster on W(110) by all 3 methods. Its reaction on SiOCH has these doubts. A path with a saddle 0.34 eV lower was passed over, for its poorer product or its other stages."}, {"member": "Ta(NMe₂)₅ [pentakis(dimethylamido)tantalum]", "note": "By r²SCAN+rVV10, on W(110) the precursor binds by 2.6 eV and stays, and is assumed to be taken up at every collision, which is an upper limit, as any barrier on its way in is left out. On W(110) its bound state already has a bond far longer than in the gas, and so is partly reacted. On SiOCH the precursor is taken up by reacting (O–H* + Ta(NMe₂)₅ → O–Ta(NMe₂)₄* + HNMe₂), at about 10^4 s⁻¹. Its calculated uptake is within tenfold on the two by all 3 methods. It's over 1 s⁻¹ on both by all 3 methods. Its binding on W(110) has these doubts. The bound molecule has a bond far longer than in the gas (Ta–N, by 24%), so it's only loosely called whole.", "r²SCAN+rVV10": 0.0, "rev-vdW-DF2": 0.0, "optB88-vdW": 0.0}, {"member": "WCl₅ [tungsten pentachloride]", "note": "By r²SCAN+rVV10, on W(110) the precursor binds by 6.1 eV and stays, and is assumed to be taken up at every collision, which is an upper limit, as any barrier on its way in is left out. On SiOCH the precursor is taken up by reacting (O–H* + WCl₅ → O–WCl₄* + HCl), at about 10^2 s⁻¹. Its calculated uptake is at least tenfold faster on W(110) by all 3 methods. It's over 1 s⁻¹ on both by all 3 methods. Its binding on W(110) has these doubts. The search for poses also met a reacted state (WCl₅ → WCl₃* + Cl* + Cl*) at about -7.0 eV in r²SCAN+rVV10, below the bound molecule and every product on the surface that is given. No path to it is given, so the molecule may be held more firmly than these values and rates suggest.", "r²SCAN+rVV10": 2.3, "rev-vdW-DF2": 3.3, "optB88-vdW": 1.5}, {"member": "WF₆ [tungsten hexafluoride]", "note": "By r²SCAN+rVV10, on W(110) the precursor binds by 2.2 eV and stays, and is assumed to be taken up at every collision, which is an upper limit, as any barrier on its way in is left out. On SiOCH the precursor is taken up by reacting (O–H* + WF₆ → O–WF₅* + HF), at about 10^-4 s⁻¹. Its calculated uptake is at least tenfold faster on W(110) by all 3 methods. Its binding on W(110) has these doubts. The search for poses also met a reacted state (WF₆ → WF₄* + F* + F*) at about -4.1 eV in r²SCAN+rVV10, below the bound molecule and every product on the surface that is given. No path to it is given, so the molecule may be held more firmly than these values and rates suggest.", "r²SCAN+rVV10": 7.7, "rev-vdW-DF2": 9.8, "optB88-vdW": 8.3}]}, {"quantity": "the precursor's binding energy on the first clean surface less that on the second, in eV, which is negative where the first binds it more strongly", "methods_and_checks": ["Plane-wave PAW DFT, on periodic slabs. Learned potentials quenched any glass and proposed the poses and paths, and r²SCAN+rVV10 refined the lowest, so it gives the structures, bond lengths and charges. The other functionals' energies are single points on those structures, with hybrids only where the slab has a gap. A lower pose or path may exist, and only a few sorts of first reaction were searched. This method's transition states missed our check against measurements: r²SCAN+rVV10 put 18 of 19, mostly of small molecules on silicon and metals, lower against the gas than experiments do, and was off by 0.38 eV on average (76% of their mean size, or 3.7 decades in a rate at 250 °C), and rev-vdW-DF2 by 0.30 eV (59%). A second check judged r²SCAN+rVV10's mean errors by pass marks that we fixed beforehand. Its measurements are mostly of small molecules, and its desorptions mostly of weakly bound ones, near 200 K. The 55 free-energy barriers to desorption from metals were 22% off, mostly too high, which passes, but is no better than guessing one value for all (rev-vdW-DF2 was 30% off, mostly too low, and misses). Without Au and Ag r²SCAN+rVV10's error is 32%, which would miss. The 31 on bare oxides and graphite were 18% off, which passes (rev-vdW-DF2 was 29% off, and misses). The 20 prefactors of desorption were 1.5 decades off, mostly too high, which only just passes, but is no better than guessing one value for all. The 16 free-energy barriers to a first reaction on metals were 26% off, mostly too low, which misses (rev-vdW-DF2 was 26% off, mostly too low, and misses). The 14 free-energy barriers to a layer's decomposition on metals were 51% off, mostly too high, which misses, and is no better than guessing one value for all (rev-vdW-DF2 was 50% off, and misses). The worst was four times too high, in a perfect layer that left its fragments no free site, and 3 more layers gave no value. The 10 chances that a precursor reacts at a collision were 4.2 decades off, too high in 8, which misses, and is no better than guessing one value for all (rev-vdW-DF2 was 4.0 decades off, too high in 8, and misses). About half of those references are our estimates from the dose that saturates a face, whereas the calculation is for its best site. The 12 chances that H₂ or CH₄ reacts at a collision with a metal were 1.6 decades off, too high in 12, which passes (rev-vdW-DF2 was 1.0 decades off, too high in 10, and passes). The 43 full layers' densities were 27% off, which misses. On metals the outcome was right for 42 of 43 molecules that react on heating, and 18 of 27 that leave whole, which misses. Another 5 of its slowest cases hadn't ended. No rate was checked for a precursor of Mo, Ru or Hf, on a native oxide, or for any precursor on a layer. These are calculated steps on ideal slabs, and no forecast of whether or where a film grows, even where the methods agree. A rule that we built on such steps called 22 of 50 published cases of selective deposition rightly (44%), where always saying “no selectivity” gets 25."], "members": [{"member": "Hf(NMe₂)₄ [tetrakis(dimethylamido)hafnium]", "r²SCAN+rVV10": -2.78, "rev-vdW-DF2": -2.41, "optB88-vdW": -1.99}, {"member": "Ru(dmbd)(CO)₃ [tricarbonyl(2,3-dimethylbutadiene)ruthenium]", "r²SCAN+rVV10": -5.05, "rev-vdW-DF2": -4.44, "optB88-vdW": -3.85}, {"member": "Ta(NMe₂)₅ [pentakis(dimethylamido)tantalum]", "note": "Its binding on W(110) has these doubts. The bound molecule has a bond far longer than in the gas (Ta–N, by 24%), so it's only loosely called whole.", "r²SCAN+rVV10": -1.68, "rev-vdW-DF2": -1.18, "optB88-vdW": -0.71}, {"member": "WCl₅ [tungsten pentachloride]", "note": "Its binding on W(110) has these doubts. The search for poses also met a reacted state (WCl₅ → WCl₃* + Cl* + Cl*) at about -7.0 eV in r²SCAN+rVV10, below the bound molecule and every product on the surface that is given. No path to it is given, so the molecule may be held more firmly than these values and rates suggest.", "r²SCAN+rVV10": -5.22, "rev-vdW-DF2": -4.9, "optB88-vdW": -4.53}, {"member": "WF₆ [tungsten hexafluoride]", "note": "Its binding on W(110) has these doubts. The search for poses also met a reacted state (WF₆ → WF₄* + F* + F*) at about -4.1 eV in r²SCAN+rVV10, below the bound molecule and every product on the surface that is given. No path to it is given, so the molecule may be held more firmly than these values and rates suggest.", "r²SCAN+rVV10": -1.67, "rev-vdW-DF2": -1.28, "optB88-vdW": -1.13}]}]}